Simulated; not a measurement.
{"formula": "Ag2V4O11", "space_group": "C2/m", "property": "lattice thermal conductivity", "of": {"temperature_K": 300}, "method": {"name": "the phonons' Boltzmann equation with three-phonon, four-phonon and isotope scattering, and wave-like tunnelling between branches, on forces from r²SCAN", "program": "The DFT code, phono3py 4.13 and FourPhonon 1.3, with our own scripts for the force constants", "known_error": "In our test of r²SCAN near 300 K on 7 crystals with such strongly damped phonons, it was typically a factor of 1.4 from the measured value, and mostly too low."}, "notes": ["The conductivity is a mean over directions, for the perfect lattice as it is at 0 K, whether or not that survives to this temperature.", "The force constants were fitted to the forces in 82 randomly displaced supercells, with Born charges found by perturbation theory with r²SCAN.", "The strongest bonds set the cubic forces' share, which says little of a loosely held atom.", "The carriers' medians are weighted by the heat that each mode carries, and that of the free path needn't be the product of the other two. These medians follow whichever modes still carry the heat, so more scattering can raise them.", "The carriers' speed along a direction is only its part that way, and the figures that name no direction are of the mean.", "Branches are counted from the lowest at each wavevector.", "The phonons' mesh has 450 wavevectors, and a listed mode's share of the heat is that of all its equivalent wavevectors together. The modes nearest Γ also stand for the longer waves that the mesh misses, so their shares, and those of the lowest frequencies, depend on the mesh. The four-phonon rates are sampled at random, so the lifetime and share of a mode that is scattered mostly that way can be far off.", "Tunnelling between branches is in the conductivity, and is left out of the shares of the heat and of the medians.", "The grains' walls are taken to scatter every phonon. The values by axis within one grain have the bulk crystal's tunnelling.", "An element's sites are numbered in the order in which the structure lists them.", "Wavevectors q are in the reciprocal axes of the conventional cell.", "The remaining notes are on the crystal's structure and ground state.", "r²SCAN puts Cu's and Ag's filled d levels too high, so such a compound's gap is typically 0.8 to 1.5 eV too narrow, and can close."], "caution": "Some of these results are doubtful; see the notes after them.", "values": {"conductivity_W_per_m_K": 1.8, "conductivity_by_axis_W_per_m_K": {"a": 1.1, "b": 3.0, "c": 1.1}, "principal_conductivities_W_per_m_K": [1.1, 1.4, 3.0], "isotopically_pure_conductivity_W_per_m_K": 1.8, "conductivity_in_100_nm_grains_W_per_m_K": 1.7, "conductivity_by_axis_within_one_100_nm_grain_W_per_m_K": {"a": 1.0, "b": 2.9, "c": 1.0}, "frequency_below_which_heat_is_carried_in_100_nm_grains_cm-1": {"50%": 132, "90%": 546}, "percent_of_heat_by_the_lowest_three_branches_in_100_nm_grains": 33, "lattice_thermal_diffusivity_mm2_per_s": 0.71, "isochoric_heat_capacity_MJ_per_m3_K": 2.61, "heat_carriers": {"median_free_path_nm": 2.1, "median_speed_km_per_s": 2.3, "median_lifetime_ps": 0.9, "percent_of_heat_capacity_that_carries_half_the_heat": 3.8}, "heat_carriers_along_the_best_direction": {"median_speed_km_per_s": 2.5, "median_lifetime_ps": 0.42, "percent_of_heat_capacity_that_carries_half_the_heat": 3.5}, "heat_carriers_along_the_worst_direction": {"median_speed_km_per_s": 1.4, "median_lifetime_ps": 3.4, "percent_of_heat_capacity_that_carries_half_the_heat": 0.38}, "frequency_below_which_heat_is_carried_cm-1": {"50%": 104, "90%": 518}, "percent_of_heat_by_frequency_cm-1": {"0 to 100": 49, "100 to 200": 14, "200 to 300": 5, "300 to 400": 15, "400 to 500": 6, "500 to 600": 4, "600 to 700": 3, "over 700": 4}, "percent_of_heat_by_branch": {"1": 12, "2": 19, "3": 9, "4": 4, "5": 1, "6": 2, "7 to 51": 54}, "modes_that_carry_the_most_heat": [{"branch": 2, "at": "q = (0, 1/15, 0)", "equivalent_wavevectors": 2, "frequency_cm-1": 21, "speed_km_per_s": 3.2, "lifetime_ps": 39, "percent_of_heat": 4.1}, {"branch": 2, "at": "q = (1/3, 0, −1/5)", "equivalent_wavevectors": 2, "frequency_cm-1": 17, "speed_km_per_s": 2.2, "lifetime_ps": 39, "percent_of_heat": 2.7}, {"branch": 2, "at": "q = (0, 0, 1/5)", "equivalent_wavevectors": 2, "frequency_cm-1": 28, "speed_km_per_s": 2.8, "lifetime_ps": 18, "percent_of_heat": 2.1}, {"branch": 1, "at": "q = (0, 0, 1/5)", "equivalent_wavevectors": 2, "frequency_cm-1": 21, "speed_km_per_s": 2.1, "lifetime_ps": 29, "percent_of_heat": 2.0}, {"branch": 2, "at": "q = (1/3, 0, 0)", "equivalent_wavevectors": 2, "frequency_cm-1": 27, "speed_km_per_s": 3.0, "lifetime_ps": 14, "percent_of_heat": 1.8}, {"branch": 1, "at": "q = (1/3, 1/15, −1/5)", "equivalent_wavevectors": 4, "frequency_cm-1": 25, "speed_km_per_s": 2.2, "lifetime_ps": 15, "percent_of_heat": 1.6}, {"branch": 2, "at": "q = (1/3, 1/15, −1/5)", "equivalent_wavevectors": 4, "frequency_cm-1": 27, "speed_km_per_s": 2.5, "lifetime_ps": 11, "percent_of_heat": 1.5}, {"branch": 1, "at": "q = (1/3, 0, 0)", "equivalent_wavevectors": 2, "frequency_cm-1": 23, "speed_km_per_s": 2.4, "lifetime_ps": 16, "percent_of_heat": 1.3}], "heat_capacity_weighted_anharmonic_linewidth_percent_of_frequency": 6.3, "cubic_forces_at_classical_thermal_displacements_percent_of_harmonic": 15, "four_phonon_percent_of_heat_carrying_phonons_scattering": 16, "tunnelling_percent_of_conductivity": 34}, "structure": {"cell": {"a": 15.271, "b": 3.542, "c": 9.449, "beta": 127.24}, "sites": [["Ag", "4i", 0.1172, 0, 0.7261], ["V", "4i", 0.1461, 0, 0.15], ["V", "4i", 0.3663, 0, 0.5776], ["O", "2a", 0, 0, 0], ["O", "4i", 0.1652, 0, 0.4092], ["O", "4i", 0.1782, 0, 0.0172], ["O", "4i", 0.3187, 0, 0.3584], ["O", "4i", 0.3465, 0, 0.7819], ["O", "4i", 0.5005, 0, 0.3119]], "relaxed_in": "r²SCAN", "starting_structure": "a measured one from the Crystallography Open Database"}, "ground_state": {"method": "r²SCAN", "program": "dft", "energy_above_hull_meV_per_atom": 4, "magnetic_order": "none"}, "notes_on_the_results": {"notes": ["The direction of the lowest principal value lies 23° from a.", "The conductivity would be 15% higher without four-phonon scattering, and unchanged in the relaxation-time approximation.", "Our own correction for the longest sound waves, which phono3py's mesh samples poorly, gives 7% of the conductivity.", "Tunnelling isn't calculated again for the mean values without four-phonon scattering, with one isotope of each element and in grains, but is held at 0.62 W/(m K).", "By the fitted force constants, the lowest optical mode at Γ is 48 cm⁻¹, with 90% of its kinetic energy on Ag; and the lowest mode of the waves that double the cell, at q = (1, 0, 1/2), is 33 cm⁻¹, with 42% of its kinetic energy on Ag, 32% on V (16% on V2 and 16% on V1) and 26% on O. Under 40 cm⁻¹ the fit can be off by tens of cm⁻¹, and can hide a weak instability.", "At 300 K its phonons are strongly damped. Heat then also shifts their frequencies, which is left out, and can change the value by a third or more.", "A separate calculation of its harmonic spectrum, by frozen waves, found no imaginary mode at its own wavevectors."]}, "run_times": {"this_property": ["Drawing of randomly displaced supercells: 3 s on 4 vCPUs (AMD EPYC).", "r²SCAN single point, 76 runs: from 10 s (51 atoms, 10 k-points) to 50 s (85 atoms, 18 k-points) on 16 vCPUs, summing to 29 min.", "r²SCAN single point, 10 runs (51 atoms, 2×2×2 k-mesh): 32 to 40 s each on 4 vCPUs (AMD EPYC), summing to 6.2 min.", "r²SCAN DFPT permittivity and Born charges with their ground state (17 atoms, 120 k-points, further k-points of its own for the field's response): 30 s on 16 vCPUs (AMD EPYC).", "phono3py and FourPhonon, phonon Boltzmann transport with three-phonon scattering and randomly sampled four-phonon processes, after a fit of force constants to given forces (17 atoms, 450 three-phonon q-points): 7.7 min on 16 vCPUs (Intel Xeon).", "Together these used 10 vCPU-hours."]}}